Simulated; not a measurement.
{"formula": "Fe2CoB2", "space_group": "P4/mbm", "property": "electric field gradients and quadrupole couplings", "method": {"name": "r²SCAN", "program": "dft", "known_error": "In our tests on 74 crystals, none a known magnet or with a U, 83 quadrupole couplings lay typically 10% from the measured ones, but small ones can be far off, and in four salts with nearly degenerate d orbitals Fe's Mössbauer splittings were mostly 1.6 to 3 times too large."}, "notes": ["The gradients are for atoms at rest. Vzz is the tensor's principal value of largest size. A coupling is the size of eQVzz/h, for the isotope's tabulated quadrupole moment Q (Stone, IAEA, INDC(NDS)-0833, 2021).", "The gradients are those of the magnetic state, whose order, uneven filling of the orbitals or slight distortion can give a site a gradient or an asymmetry that the structure's symmetry forbids. Where it makes a site's atoms differ, the largest is given. An NQR line leaves out the hyperfine field of that order, which would split it.", "The remaining notes are on the crystal's structure and ground state.", "r²SCAN puts the magnetic metals Cr, Fe and Co too low in energy beside many of their compounds, so one that has been made can seem unstable, most of all where that element is among its competing phases.", "r²SCAN can give a metal moments that are too large, or that the real one lacks, and can choose the wrong order."], "caution": "Some of these results are doubtful; see the notes after them.", "values": {"sites": {"Fe": {"Vzz_1e21_V_per_m2": 1.0, "asymmetry": 0.16}, "Co": {"Vzz_1e21_V_per_m2": 6.28, "asymmetry": 0.0, "isotope": "59Co", "quadrupole_coupling_size_MHz": 63.7, "highest_NQR_line_MHz": 13.7}, "B": {"Vzz_1e21_V_per_m2": -0.31, "asymmetry": 0.76, "Vzz_axis": "at right angles to c (towards a neighbouring B)", "isotope": "11B", "quadrupole_coupling_size_MHz": 0.307, "highest_NQR_line_MHz": 0.167}}}, "structure": {"cell": {"a": 5.461, "c": 2.908}, "sites": [["Fe", "4g", 0.1742, 0.6742, 0], ["Co", "2b", 0, 0, 0.5], ["B", "4h", 0.3833, 0.8833, 0.5]], "relaxed_in": "r²SCAN", "starting_structure": "a calculated one from the Alexandria database"}, "ground_state": {"method": "r²SCAN", "program": "dft", "energy_above_hull_meV_per_atom": 27, "magnetic_order": "ferromagnetic"}, "notes_on_the_results": {"notes": ["By Löwdin's projections, B's p orbital along the axis of Vzz holds 0.95 electrons, and the two across it 0.97 each on average. These counts move charge from anions to cations, so they compare only between sites with like neighbours, and to about 0.03 electron. In our tests an imbalance of under 0.2 electron followed the gradient poorly.", "At Fe and Co, a coarser mesh of k-points may change the gradient by up to a quarter, or by 0.04 × 10²¹ V/m² where it is small."]}, "run_times": {"this_property": ["r²SCAN single point with electric field gradients, 2 runs (10 atoms, spin-polarised): 30 s (2,106 k-points) and 59 s (4,536 k-points) on 16 vCPUs (AMD EPYC).", "r²SCAN single point (10 atoms, 980 k-points, spin-polarised): 71 s on 4 vCPUs (AMD EPYC).", "Together these used 28 vCPU-minutes."]}}